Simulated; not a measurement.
{"formula": "RaGdF5", "space_group": "C2/c", "property": "refractive index and optical absorption", "method": {"name": "r²SCAN by independent particles, moved to HSE06's gap, without excitons, local fields, phonons or spin–orbit coupling", "program": "dft", "known_error": "We have no test on magnets, and in our tests on 54 other crystals with direct gaps over 1.2 eV, it missed the refractive index measured below the gap by 3% on average."}, "notes": ["In a magnet one shift for all transitions is crude, and those within an ion's own shell, which colour many such crystals, are missing. r²SCAN misplaces the f levels of Gd, so the transitions from or to them are unreliable.", "Spin–orbit coupling, which is left out, narrows the band gap by an estimated 0.26 eV, and may move the onsets by as much.", "The onsets rest on HSE06's gap, which is too narrow in such halides, and leave out excitons, which lower a real edge and so take back part of that error. In our tests on five, that gap lay from 1.5 eV under the measured edge of absorption to 0.3 above it.", "The remaining notes are on the crystal's structure and ground state.", "Nearly all the compounds of Ra from which the hull is built are copies of like elements' compounds, so a missing competing phase is likelier than usual.", "The gap of a halide in r²SCAN is typically 25 to 35% too narrow, by our tests.", "With spin–orbit coupling a gap in r²SCAN is usually too narrow, so it needn't be nearer the real one than the gap without.", "r²SCAN can choose the wrong magnetic order, or give one to a crystal that really has none."], "caution": "The crystal's structure or ground state is in some doubt; see the notes after the results.", "values": {"refractive_index_at_long_wavelengths": 1.55, "electronic_permittivity": 2.4, "refractive_index_at_589_nm": 1.56, "refractive_index_at_589_nm_by_polarisation": {"at 33° from a": 1.55, "at 36° from c": 1.56, "along b": 1.56}, "birefringence_at_long_wavelengths": 0.014, "birefringence_at_589_nm": 0.014, "abbe_number": 110, "onset_of_direct_absorption_at_1_per_μm_eV": 9.0, "onset_above_band_gap_eV": 0.07, "onset_of_direct_absorption_at_10_per_μm_eV": 9.2, "direct_absorption_at_589_nm_per_μm": 0, "efficiency_of_an_ideal_solar_cell_0.5_μm_thick_by_direct_absorption_percent": 0.0}, "structure": {"cell": {"a": 4.522, "b": 16.578, "c": 6.032, "beta": 92.45}, "sites": [["Ra", "4e", 0, 0.172, 0.25], ["Gd", "4e", 0, 0.4268, 0.25], ["F", "4e", 0, 0.8833, 0.25], ["F", "8f", 0.0118, 0.3173, 0.0138], ["F", "8f", 0.2247, 0.4659, 0.5909]], "relaxed_in": "r²SCAN", "starting_structure": "a guess, made by putting other elements into another crystal's structure, with its cell estimated from like compounds, by learned potentials and a fit to DFT's volumes"}, "ground_state": {"method": "r²SCAN", "program": "dft", "energy_above_hull_meV_per_atom": 0, "magnetic_order": "ferromagnetic", "kind_of_order_is_decided_in_this_method": false}, "notes_on_the_results": {"notes": ["Every transition is moved up by 2.27 eV, which makes the least direct gap 8.93 eV, as in HSE06. That is also its band gap.", "The transition across r²SCAN's least direct gap, at Γ, is forbidden or nearly so: its Kane energy 2|p|²/m is under 0.01 eV. The first transition at that point whose mean Kane energy is 1 eV or more lies 0.89 eV higher.", "The polarisations' onsets lie close together: their spread, from where one reaches 1 per μm to where all do, is 0.02 eV.", "Up to 16 eV, the mean ε₂, smoothed by 0.1 eV, has peaks of 0.41 at 9.3 eV and 3.7 at 13.6 eV.", "The remaining notes are on the crystal's structure and ground state.", "The magnetic order is undecided, since the lowest states are too close to rank with confidence.", "The gap depends on the order: in r²SCAN and on the same k-points, another state, with opposed spins and no net moment, has a gap that is 0.08 eV wider."]}, "run_times": {"this_property": ["HSE06 single point with band energies (14 atoms, 36 k-points, bands at 5 k-points, spin-polarised): 32 s on 32 vCPUs (Intel Xeon).", "r²SCAN single point with independent-particle optics, 2 runs (14 atoms, 162 k-points, spin-polarised): 95 s (1 k-point for the optics, 69 empty bands) and 13 min (88 empty bands, k·p interpolation between the k-points) on 16 vCPUs (Intel Xeon).", "Together these used 4.3 vCPU-hours."]}}